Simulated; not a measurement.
{"formula": "CdBeSe2", "space_group": "Pna2_1", "property": "point defect", "of": {"defect": "Al on Be's site"}, "method": {"name": "r²SCAN supercell at one k-point, searched from several starting structures in PBEsol, corrected for its size, and set against HSE06's band edges", "program": "VASP 6.6.1, with our DFT code for the band edges and the permittivity, and pydefect 0.10.1 for the correction"}, "notes": ["Charges from +1 to −1 were calculated, in a supercell of 64 atoms whose images lie 12.4 Å apart. There, at one mean-value k-point, away from Γ, VASP relaxed twelve defect structures with PBEsol, and then, with r²SCAN, the best at each charge that the defect held. A relaxation stops, often at its first step in the second functional, once it is predicted to gain under 4 meV more in the first or 8 meV in the second, and that gain is counted. One that runs out of steps may have up to 50 meV left. The size correction (after Kumagai and Oba) uses a static permittivity of 9.0 to 9.7 by axis.", "The remaining notes are on the crystal's structure and ground state.", "The gap in r²SCAN is typically 20 to 30% too narrow, by our tests."], "caution": "Some of these results are doubtful; see the notes after them.", "values": {"host_band_gap_eV": 2.81, "stable_charges": [1, 0], "transition_levels": [{"charges": "+1/0", "above_valence_band_eV": 2.78, "below_conduction_band_eV": 0.03, "kind": "shallow donor"}], "formation_energy_with_fermi_level_at_valence_band_top_eV": {"+1": -1.58, "0": 1.2, "-1": 4.12}, "formation_energy_with_fermi_level_in_mid_gap_eV": -0.17, "growth_for_these_energies": {"favours_the_defect": "most", "chemical_potentials_from_elements_at_0_K_eV": {"Al": -0.35, "Be": -0.35}, "in_equilibrium_with": ["the phases into which the crystal would decompose, in its place", "elemental Cd", "solid BeSe from the Materials Project", "solid CdSe from the Materials Project", "solid CdAl₂Se₄ from the Materials Project"]}}, "structure": {"cell": {"a": 6.785, "b": 8.032, "c": 6.525}, "sites": [["Cd", "4a", 0.0887, 0.1227, 0], ["Be", "4a", 0.0719, 0.6258, 0.0014], ["Se", "4a", 0.0534, 0.5982, 0.6575], ["Se", "4a", 0.109, 0.1518, 0.5961]], "relaxed_in": "r²SCAN", "starting_structure": "a calculated one from the Alexandria database"}, "ground_state": {"method": "r²SCAN", "program": "our DFT code", "energy_above_hull_meV_per_atom": 26, "magnetic_order": "none"}, "notes_on_the_results": {"notes": ["Aligned by the mean electrostatic potential, HSE06's valence-band top lies 0.30 eV below r²SCAN's, and its conduction-band bottom 0.13 eV above r²SCAN's, whose gap is 2.38 eV with the supercell's settings. Unless it is said below, a deep level stays put while those edges move, so its depth changes by that edge's shift.", "The level (+1/0) is shallow: no deeper state of its electron was found by a search that began in PBEsol, and a hydrogen-like model with a calculated band mass of 0.2 free-electron masses binds it by roughly 0.032 eV. No negative state was found to be stable in the gap (though the crossing (+1/−1) lies only 0.03 eV inside the conduction band).", "At a charge of +1, it has 4 Se at 2.37 Å, where Be had 4 Se at 2.24 to 2.26 Å.", "At a charge of −1 it or the atoms near it can rearrange, but the best such structure that was found misses being stable by 0.10 eV where it comes nearest: it has 3 Se at 2.34 to 2.44 Å and 1 Cd at 2.54 Å, where Be had 4 Se at 2.24 to 2.26 Å (of which 1 Se is now 3.45 Å away), and lies 1.1 Å off the site, and one Se atom has moved 1.0 Å off its site.", "These energies put the crystal 26 meV per atom above its competing phases of other formulas, which is within the functional's error, so it is taken as level with them, which narrows the chemical potentials' range or fixes them.", "With the Fermi level less than 1.58 eV above the valence-band top its energy is below zero, so it would form until it had pushed the Fermi level back.", "Only the nearest neighbours are listed, so longer bonds may be left out. HSE06 often makes so wide a gap too narrow, by a few tenths of an eV or, in the widest, by over 2 eV, so levels may lie further from one edge or both than is given, and one just inside the true gap may be missed. The edges' error also passes into the formation energies of charged states, and of those with a shallow or localised carrier."], "on_the_method": {"known_error": "Twenty donors' levels were 0.15 eV from measured ones on average, but the seven deeper than 0.1 eV were 0.4 off and the worst 1.4; formation energies were 0.5 eV off for Schottky and Frenkel pairs, nearly all in halides, and a like calculation of neutral oxygen vacancies was 0.8 eV off."}}, "run_times": {"this_property": ["Our DFT code, r²SCAN single point (16 atoms, 36 k-points): 16 s on 4 vCPUs (AMD EPYC).", "Our DFT code, HSE06 single point (16 atoms, 36 k-points): 1.8 min on 16 vCPUs (AMD EPYC).", "Our DFT code, r²SCAN single point with band energies (16 atoms, 54 k-points, bands at 4 k-points): 22 s on 4 vCPUs (AMD EPYC).", "Our DFT code, r²SCAN DFPT Γ-point phonons, permittivity and Born charges with their ground state (16 atoms, 48 k-points, further k-points of its own for the field's response): 2.9 min on 16 vCPUs (AMD EPYC).", "pydefect, finite-size charge corrections, 11 runs: 2 s each on 4 vCPUs (AMD EPYC), summing to 22 s.", "Its runs, timed or not, include those on the perfect crystal, and any on an element, but not those behind its hull of competing phases."]}}